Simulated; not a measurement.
{"formula": "CsGeI3", "space_group": "R3m", "property": "relaxed structure and ground state", "method": {"name": "rVV10", "program": "VASP 6.6.1", "in_general": "The crystal is relaxed with density functional theory in VASP, a plane-wave PAW code, using rVV10, a nonlocal van der Waals functional, with spin. DFT starts from a learned potential's guess (PET-MAD or PET-OMat) where that lies near the starting structure, and from the starting structure too where the guess goes far. A few collinear magnetic orders are tried wherever a moment survives, and the relaxation keeps the starting symmetry unless such an order lowers it. All this is at 0 K, for perfectly ordered crystals, without zero-point energy, spin–orbit coupling or a Hubbard U. VASP gives the energies, forces and stresses, and our own optimiser moves the atoms and the cell, with the stress corrected for the finite cutoff.", "caveats": ["Spin–orbit coupling, which is left out, may narrow this gap. In our tests on 207 iodides, pooled over methods from PBE and r²SCAN to hybrids and G₀W₀, it took 0.2 eV off the gap in the median, and up to 0.5."]}, "structure": {"cell": {"a": 8.418, "c": 10.581}, "sites": [["Cs", "3a", 0, 0, 0], ["Ge", "3a", 0, 0, 0.47], ["I", "9b", 0.1681, 0.8319, 0.3365]], "relaxed_in": "rVV10", "starting_structure": "a measured one from the Crystallography Open Database", "before_relaxation": {"space_group": "R3m", "cell": {"a": 8.358, "c": 10.61}, "sites": [["Cs", "3a", 0, 0, 0], ["Ge", "3a", 0, 0, 0.4706], ["I", "9b", 0.1639, 0.8361, 0.3391]]}}, "values": {"volume_Å3_per_atom": 43.3, "density_g_per_cm3": 4.5, "formation_energy_eV_per_atom": -0.866, "band_gap_eV": 0.91, "least_direct_gap_eV": 0.94, "magnetic_order": "none"}, "measured": ["Measured at an unlisted temperature: a = 8.358 Å and c = 10.610 Å (Stoumpos et al., Journal of the American Chemical Society, 2015; COD 4123710). The relaxed volume is 1.2% larger. In the measured cell, the relaxed fractional coordinates put every atom within 0.07 Å of its measured place."], "notes_on_the_results": {"notes": ["Relaxed CsGeI₃: space group R3m, 5 atoms in the primitive cell, 43.30 Å³ per atom, 4.50 g/cm³", "Neighbours: Cs has 12 I (6 at 4.21, 3 at 4.24 and 3 at 4.32 Å) [CsI₁₂ cuboctahedron]. Ge has 6 I (3 at 2.83 and 3 at 3.21 Å). I has 2 Ge at 2.83 and 3.21 Å (169° apart) and 4 Cs (2 at 4.21, 1 at 4.24 and 1 at 4.32 Å).", "Formation energy: −0.866 eV per atom, from bcc Cs (space group Im-3m), Ge (space group Fd-3m) and solid I₂ (space group Cmce).", "Magnetism: no moments survive from a start with parallel spins.", "Band gap (rVV10): 0.91 eV, indirect, from the zone-boundary point k = (0, 0, 1.5) to a point near k = (0.01, 0.93, 0.5). At their nearest, the two edges' k-points lie 0.05 Å⁻¹ apart. The least direct gap is 0.94 eV, at a point near k = (0.01, 0.96, 0.5). Spin–orbit coupling, which is left out, may narrow this gap. In our tests on 207 iodides, pooled over methods from PBE and r²SCAN to hybrids and G₀W₀, it took 0.2 eV off the gap in the median, and up to 0.5. Here k is in the reciprocal axes of the conventional cell."]}, "run_times": {"this_calculation": ["VASP, rVV10 single point (5 atoms, 3×3×3 k-mesh, spin-polarised, light settings): 20 s on 16 vCPUs (AMD EPYC).", "The learned potential PET-OMat, finite-difference Hessian to precondition DFT's relaxation, 3 runs (5 atoms): 11 s each on 4 vCPUs (AMD EPYC), summing to 33 s.", "VASP, rVV10 relaxation, 3 runs (5 atoms): from 50 s (3×3×3 k-mesh, 3 steps) to 2.0 min (3×3×3 k-mesh, 9 steps) on 16 vCPUs (AMD EPYC), summing to 4.7 min.", "VASP, rVV10 single point with band energies, 3 runs (5 atoms, 54 k-points): from 26 s (bands at 11 k-points) to 42 s (bands at 69 k-points) on 16 vCPUs, summing to 1.7 min.", "Together these used 1.8 vCPU-hours."]}}